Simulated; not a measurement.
{"formula": "CuMg14NiO16", "space_group": "Pmmm", "property": "altermagnetism and spin splitting", "method": {"name": "r²SCAN+U (U = 3 eV on Cu and 2.4 eV on Ni)", "program": "dft", "known_error": "Its classing of a given order agreed with a second analysis for all 137 antiferromagnets in our tests, so it is as sure as the calculated order and structure."}, "notes": ["In the calculated order, spins are opposed in all of the Cu–Cu pairs at 4.20 Å and in all of the Ni–Ni pairs at 4.20 Å. The real crystal's pattern can be another.", "The remaining notes are on the crystal's structure and ground state.", "In our tests on ten oxides and oxychlorides of divalent Cu, the gap in r²SCAN with a U missed measured ones by 0.4 eV on average, and was from 1.0 too narrow to 0.4 too wide.", "r²SCAN+U can choose the wrong magnetic order, or give one to a crystal that really has none.", "Where Cu is beyond divalent, the gap and the moments can be false: r²SCAN with a U gave both to LaCuO₃, whose films are paramagnetic metals (Wang et al., arXiv:2504.07369, 2025).", "With a U, an order of the d orbitals can distort a crystal far more than it really does."], "structure": {"cell": {"a": 4.2, "b": 8.347, "c": 8.478}, "sites": [["Cu", "1a", 0, 0, 0], ["Mg", "1c", 0, 0, 0.5], ["Mg", "1e", 0, 0.5, 0], ["Mg", "2o", 0.5, 0.2476, 0], ["Mg", "2p", 0.5, 0.2508, 0.5], ["Mg", "2s", 0.5, 0, 0.2512], ["Mg", "2t", 0.5, 0.5, 0.2511], ["Mg", "4u", 0, 0.2483, 0.2518], ["Ni", "1g", 0, 0.5, 0.5], ["O", "1b", 0.5, 0, 0], ["O", "1d", 0.5, 0, 0.5], ["O", "1f", 0.5, 0.5, 0], ["O", "1h", 0.5, 0.5, 0.5], ["O", "2m", 0, 0.2443, 0], ["O", "2n", 0, 0.2516, 0.5], ["O", "2q", 0, 0, 0.2604], ["O", "2r", 0, 0.5, 0.2465], ["O", "4v", 0.5, 0.2503, 0.2495]], "relaxed_in": "r²SCAN+U (U = 3 eV on Cu and 2.4 eV on Ni)", "starting_structure": "a calculated one from the Materials Project"}, "values": {"is_altermagnet": false, "largest_spin_moment_within_a_sphere_μB": 1.67}, "ground_state": {"method": "r²SCAN+U", "program": "dft", "energy_above_hull_meV_per_atom": 13, "magnetic_order": "antiferromagnetic"}, "notes_on_the_results": {"notes": ["It isn't an altermagnet, since a translation takes one spin's atoms to the other's, which makes the two spins' bands the same at every k-point. None of the orders that were searched is one.", "The remaining notes are on the crystal's structure and ground state.", "The crystal's relaxation began in space group P4/mmm with 32 atoms in the primitive cell, and didn't keep that symmetry."]}}